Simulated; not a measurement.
{"material": "amorphous SiO₂/largely crystalline HfO₂ with an oxide layer of Hg, at 10.9×10¹⁴ cations/cm²", "family": "thinner and thicker dipole layers between amorphous silica and largely crystalline hafnia", "design": {"dopant": "Hg", "codopant": null, "share": 50, "cations": 12}, "added_cations_1e14_per_cm2": {"Hg": 10.88}, "method": "Learned potentials made this structure. NEP89 quenched the two films, and PET-MAD relaxed them, and then, with every mass set to 25 u, melted the middle of the stack at 5000 K, held it at 3200 K for 4.5 ps, cooled it to 1400 K in 9 ps and then to 100 K, and relaxed it. r²SCAN at 500 eV (PAW, Γ point, dipole correction) then relaxed it for up to 12 steps, towards 0.12 eV/Å. Atoms tagged 0 stayed where the potentials put them, and those tagged 2 moved as one body. The undoped stacks' and crystalline oxides' values were calculated beforehand in the DFT code, with the same PAW files. A threshold shift is the vacuum step of a blank, which is the same stack with a layer of HfO₂, less this stack's. The blank's layer has as many cations as this one. What HSE06 adds to the blank is taken from a blank with eight. No cell was tested for whether bonds still join the silica to the hafnia.", "check_against_measurements": "At this dose the method failed its check. With La, Al and Y, mean shifts from the blank were 0.37 V off, where predicting no shift gives 0.29, though the three came out in the measured order. From the stack with no layer, which wasn't the check's zero, they were 0.20 V off. The measured values were interpolated or scaled from other doses, and the other elements and quantities are unchecked at this one. No measured shift was compared for Hg.", "limits": "There is no silicon channel, gate metal or fixed charge, and the layer was put at the interface by hand. The potentials have no explicit long-range electrostatics. PET-MAD's energies favour large dipoles more than r²SCAN's do, so it probably exaggerates differences between layers. The slab's free faces can set its gap. The melt's height is fixed by an assumed volume for each oxide, which the added thickness mostly repeats.", "note": "This is one small glass. Its step scatters from glass to glass by 0.6 to 1.2 V, depending on the layer, so only the mean of many is a prediction. A state's shares are as the DFT code divides it among the atoms, and another division would give other shares.", "zero_of_the_shifts": "The blank only adds HfO₂ to HfO₂, which should shift nothing, yet its vacuum step lies 0.41 ± 0.05 V from that of the stack with no layer, for an unknown cause. So the zero of these shifts is unsure by about that much, and those from the blank were mostly more negative than the measured ones.", "r2SCAN": {"vacuum_step_hafnia_less_silica_eV": -0.554, "slab_gap_eV": 0.989, "highest_filled_state_shares": {"Si": 0.0, "O": 0.95, "Hf": 0.05, "Hg": 0.0}, "lowest_empty_state_shares": {"Si": 0.02, "O": 0.5, "Hf": 0.02, "Hg": 0.46}, "threshold_shift_V": -0.874, "largest_force_left_eV_per_angstrom": 0.989, "dopants": {"Hg": {"effective_coordination_number": 2.62, "oxygen_bond_angstrom": 2.102, "share_of_its_oxygens_on_Si": 0.5, "share_of_its_oxygens_on_Hf": 0.45}}, "Si_O_Si_bridges": 42, "oxygens_on_one_Si": 12, "O_O_bonds": 0}, "structure_from_the_learned_potentials": {"cell_angstrom": [10.5, 10.5, 30.0], "elements": "Si Si O O O Si O Si Si O O Si O O Si O O O O O O Si O O Si Si Si Si O O O Si O O O O Si O Si O O O O O Si O O O Si O O Si O Si O O Si O O O Si O Si O O O O O Si O Si O O O O Hf O Hf O Hf O O Hf O Hf Hf O O Hf O O O Hf O Hf O Hf O O O Hf O Hf O Hf Hf O Hf O O O O O O O O O O O O Hf O O O O Hf Hf O O Hf O O O Hf Hf Hf O Hf O O Hf O O O Hg Hg O Hg O O O Hg Hg O Hg O O Hg O Hg Hg Hg O Hg O Hg O O", "tags": "011011000100011110110110101111011001110111111100100100111010000011000100212111112222122221121212211111221112212111212121221212121222212221112211111111111111111111111111", "positions_angstrom": [[5.265, 9.789, 6.156], [7.533, 5.782, 9.232], [9.837, 8.485, 12.257], [4.364, 3.748, 6.561], [8.601, 5.237, 10.339], [0.939, 8.373, 12.58], [2.082, 4.79, 7.212], [4.171, 7.804, 8.17], [0.012, 1.104, 6.883], [3.819, 7.923, 14.006], [4.382, 6.175, 7.889], [0.307, 8.926, 5.892], [2.952, 1.602, 7.366], [8.956, 8.842, 17.352], [5.361, 1.161, 14.589], [7.064, 6.838, 12.89], [3.963, 4.647, 15.7], [5.263, 8.869, 7.534], [9.577, 2.776, 10.544], [5.591, 1.944, 13.184], [6.665, 4.502, 8.682], [4.445, 9.066, 13.06], [1.802, 2.924, 9.121], [0.81, 10.486, 5.995], [0.972, 5.213, 12.854], [8.231, 9.89, 6.129], [9.078, 9.15, 10.993], [6.661, 7.626, 11.555], [2.533, 3.171, 17.306], [9.387, 0.207, 10.793], [0.596, 0.721, 8.381], [6.811, 2.657, 12.37], [1.263, 9.237, 13.882], [3.448, 6.298, 5.52], [4.139, 8.991, 5.23], [3.653, 9.993, 11.974], [2.972, 9.477, 10.583], [6.439, 2.783, 10.804], [2.056, 1.378, 8.699], [9.418, 8.276, 9.674], [7.509, 8.978, 11.286], [1.615, 8.78, 11.126], [6.608, 6.799, 10.124], [8.171, 1.804, 12.528], [9.929, 4.313, 10.248], [6.925, 4.13, 13.022], [1.498, 8.148, 5.101], [10.365, 4.466, 8.688], [9.545, 1.58, 11.649], [6.758, 9.815, 5.47], [2.825, 8.132, 7.311], [5.716, 3.512, 9.561], [8.307, 6.558, 7.981], [2.994, 7.885, 5.704], [3.798, 8.368, 9.663], [2.762, 0.363, 9.733], [3.936, 3.173, 16.493], [8.932, 0.849, 6.52], [4.15, 1.949, 15.385], [9.318, 9.075, 5.202], [3.603, 5.219, 6.781], [0.397, 2.699, 6.773], [4.455, 2.186, 7.168], [5.073, 0.924, 6.331], [4.437, 4.378, 9.976], [0.516, 4.869, 11.3], [5.297, 2.321, 8.567], [10.45, 8.149, 7.31], [1.056, 3.74, 7.881], [5.223, 8.172, 11.968], [9.045, 8.014, 8.14], [8.076, 9.159, 7.562], [2.12, 5.687, 24.84], [0.445, 2.026, 19.082], [9.115, 5.687, 24.836], [9.094, 8.562, 19.542], [9.114, 4.559, 21.195], [3.842, 5.967, 20.752], [2.296, 4.351, 13.216], [7.375, 0.729, 20.754], [9.109, 2.878, 24.896], [2.114, 0.436, 24.846], [0.366, 1.728, 24.474], [0.37, 0.475, 22.89], [9.105, 3.316, 19.483], [9.122, 9.566, 23.376], [9.12, 0.438, 24.847], [0.366, 3.201, 23.087], [3.868, 6.977, 24.472], [3.876, 9.777, 19.347], [5.554, 7.097, 20.882], [5.617, 8.127, 24.899], [7.357, 5.976, 20.726], [5.613, 0.436, 24.832], [2.075, 8.621, 19.429], [7.375, 0.47, 22.89], [2.118, 4.314, 23.368], [9.123, 7.081, 21.015], [2.139, 4.552, 21.216], [7.364, 2.119, 19.177], [5.622, 3.261, 19.549], [5.651, 9.819, 21.222], [9.113, 4.312, 23.37], [7.353, 5.723, 22.89], [0.368, 5.97, 20.724], [3.886, 0.684, 20.784], [2.09, 1.844, 21.007], [5.61, 4.316, 23.372], [2.12, 2.879, 24.896], [5.723, 8.636, 17.331], [2.118, 8.129, 24.898], [1.978, 8.91, 17.386], [2.091, 9.818, 21.215], [5.659, 1.836, 21.045], [7.372, 8.447, 23.087], [9.161, 1.851, 20.932], [5.613, 5.685, 24.85], [9.1, 9.812, 21.232], [3.855, 0.468, 22.884], [5.287, 3.183, 17.426], [5.618, 9.558, 23.369], [5.61, 2.877, 24.896], [0.332, 9.863, 19.293], [3.868, 8.443, 23.079], [1.289, 6.197, 16.054], [3.862, 1.727, 24.466], [2.174, 3.259, 19.502], [3.864, 3.191, 23.071], [7.4, 7.364, 19.221], [7.367, 6.976, 24.474], [0.37, 8.447, 23.077], [0.372, 5.724, 22.885], [7.36, 3.197, 23.077], [0.386, 0.709, 20.767], [0.37, 6.98, 24.468], [2.119, 9.565, 23.37], [3.872, 5.72, 22.888], [5.633, 8.591, 19.416], [5.602, 4.565, 21.211], [6.69, 1.217, 15.544], [7.363, 1.73, 24.468], [9.122, 8.127, 24.899], [3.848, 4.621, 19.259], [0.309, 7.349, 19.153], [3.401, 4.274, 11.602], [0.521, 0.883, 14.502], [7.395, 5.453, 15.639], [0.525, 1.119, 17.062], [5.08, 10.126, 14.155], [3.808, 7.262, 19.003], [1.259, 6.802, 12.846], [10.471, 7.742, 16.532], [7.58, 10.177, 16.583], [0.356, 1.567, 12.545], [8.672, 5.836, 13.45], [10.317, 4.794, 13.914], [2.121, 7.1, 20.907], [2.947, 8.579, 15.677], [9.289, 3.25, 17.321], [0.076, 4.608, 16.528], [3.125, 6.1, 17.318], [7.297, 3.401, 16.535], [3.893, 2.091, 19.336], [6.574, 7.0, 16.569], [7.372, 4.599, 19.249], [5.421, 4.786, 14.247], [0.409, 4.551, 19.277], [7.353, 9.884, 19.268]]}, "structure_after_r2SCAN": {"cell_angstrom": [10.5, 10.5, 30.0], "elements": "Si Si O O O Si O Si Si O O Si O O Si O O O O O O Si O O Si Si Si Si O O O Si O O O O Si O Si O O O O O Si O O O Si O O Si O Si O O Si O O O Si O Si O O O O O Si O Si O O O O Hf O Hf O Hf O O Hf O Hf Hf O O Hf O O O Hf O Hf O Hf O O O Hf O Hf O Hf Hf O Hf O O O O O O O O O O O O Hf O O O O Hf Hf O O Hf O O O Hf Hf Hf O Hf O O Hf O O O Hg Hg O Hg O O O Hg Hg O Hg O O Hg O Hg Hg Hg O Hg O Hg O O", "tags": "011011000100011110110110101111011001110111111100100100111010000011000100212111112222122221121212211111221112212111212121221212121222212221112211111111111111111111111111", "positions_angstrom": [[5.265, 9.789, 6.156], [7.544, 5.77, 9.214], [9.78, 8.469, 12.253], [4.364, 3.748, 6.561], [8.604, 5.242, 10.34], [0.853, 8.207, 12.557], [2.082, 4.79, 7.212], [4.171, 7.804, 8.17], [0.012, 1.104, 6.883], [3.778, 7.732, 13.953], [4.382, 6.175, 7.889], [0.307, 8.926, 5.892], [2.952, 1.602, 7.366], [9.108, 8.372, 17.149], [5.494, 0.822, 14.463], [7.184, 6.935, 12.858], [3.809, 4.043, 15.654], [5.263, 8.869, 7.534], [9.551, 2.779, 10.482], [5.657, 1.761, 13.139], [6.665, 4.502, 8.682], [4.462, 8.826, 12.992], [1.807, 2.924, 9.122], [0.81, 10.486, 5.995], [0.905, 5.065, 12.844], [8.231, 9.89, 6.129], [9.012, 9.179, 11.009], [6.67, 7.604, 11.507], [2.501, 2.415, 17.142], [9.399, 0.241, 10.986], [0.596, 0.721, 8.381], [6.751, 2.636, 12.321], [1.184, 8.977, 13.978], [3.448, 6.298, 5.52], [4.139, 8.991, 5.23], [3.639, 9.848, 12.008], [2.933, 9.439, 10.59], [6.519, 2.652, 10.73], [2.056, 1.378, 8.699], [9.4, 8.348, 9.676], [7.429, 9.026, 11.243], [1.587, 8.713, 11.18], [6.641, 6.808, 10.075], [8.201, 1.988, 12.617], [9.923, 4.32, 10.224], [6.586, 4.168, 12.825], [1.498, 8.148, 5.101], [10.365, 4.466, 8.688], [9.501, 1.704, 11.677], [6.758, 9.815, 5.47], [2.825, 8.132, 7.311], [5.762, 3.48, 9.566], [8.307, 6.558, 7.981], [2.994, 7.885, 5.704], [3.753, 8.366, 9.65], [2.708, 0.356, 9.79], [3.941, 2.554, 16.421], [8.932, 0.849, 6.52], [4.167, 1.385, 15.251], [9.318, 9.075, 5.202], [3.603, 5.219, 6.781], [0.397, 2.699, 6.773], [4.455, 2.186, 7.168], [5.073, 0.924, 6.331], [4.544, 4.38, 10.068], [0.54, 4.836, 11.253], [5.297, 2.321, 8.567], [10.45, 8.149, 7.31], [1.056, 3.74, 7.881], [5.157, 7.928, 11.861], [9.045, 8.014, 8.14], [8.076, 9.159, 7.562], [2.153, 5.034, 24.63], [0.457, 1.445, 18.988], [9.149, 5.034, 24.626], [9.129, 7.938, 19.329], [9.16, 3.907, 20.956], [3.853, 5.325, 20.556], [2.244, 4.244, 13.201], [7.416, 0.102, 20.56], [9.142, 2.225, 24.686], [2.148, -0.216, 24.636], [0.4, 1.076, 24.264], [0.404, -0.178, 22.68], [9.173, 2.635, 19.289], [9.155, 8.913, 23.166], [9.154, -0.215, 24.637], [0.399, 2.548, 22.877], [3.901, 6.324, 24.262], [3.906, 9.193, 19.16], [5.561, 6.455, 20.646], [5.65, 7.474, 24.689], [7.4, 5.319, 20.495], [5.646, -0.216, 24.622], [2.086, 8.062, 19.319], [7.409, -0.183, 22.679], [2.152, 3.662, 23.158], [9.164, 6.431, 20.761], [2.148, 3.929, 20.99], [7.438, 1.47, 18.932], [5.694, 2.643, 19.299], [5.718, 9.177, 20.99], [9.146, 3.659, 23.16], [7.387, 5.07, 22.68], [0.407, 5.336, 20.505], [3.942, 0.097, 20.593], [2.152, 1.215, 20.832], [5.644, 3.664, 23.162], [2.153, 2.226, 24.686], [5.712, 8.031, 17.126], [2.151, 7.476, 24.688], [1.847, 8.929, 17.202], [2.108, 9.19, 21.022], [5.721, 1.214, 20.819], [7.405, 7.794, 22.877], [9.165, 1.243, 20.785], [5.646, 5.032, 24.64], [9.09, 9.176, 21.009], [3.889, -0.185, 22.674], [5.346, 2.622, 17.233], [5.652, 8.906, 23.159], [5.643, 2.224, 24.686], [0.332, 9.292, 19.148], [3.902, 7.791, 22.869], [1.198, 5.497, 15.908], [3.896, 1.075, 24.256], [2.202, 2.625, 19.313], [3.898, 2.538, 22.861], [7.416, 6.756, 19.004], [7.4, 6.324, 24.264], [0.404, 7.794, 22.867], [0.405, 5.072, 22.675], [7.393, 2.544, 22.867], [0.412, 0.126, 20.629], [0.404, 6.328, 24.258], [2.152, 8.912, 23.16], [3.905, 5.068, 22.678], [5.62, 7.958, 19.26], [5.65, 3.937, 20.953], [6.841, 0.851, 15.378], [7.396, 1.078, 24.258], [9.156, 7.474, 24.689], [3.838, 4.042, 19.012], [0.392, 6.781, 18.942], [3.385, 4.213, 11.606], [0.628, 0.433, 13.934], [7.681, 4.925, 15.57], [0.444, 0.129, 17.05], [5.32, 9.794, 13.974], [3.776, 6.73, 18.77], [1.143, 6.673, 12.9], [10.37, 7.004, 16.383], [7.308, 9.713, 16.701], [0.346, 1.905, 12.559], [8.607, 5.709, 13.392], [10.196, 4.566, 13.778], [2.158, 6.493, 20.716], [2.983, 8.367, 15.667], [9.59, 2.061, 16.893], [0.204, 3.736, 16.318], [3.003, 5.578, 17.172], [7.494, 2.893, 16.136], [3.946, 1.504, 19.149], [6.691, 6.413, 16.452], [7.473, 3.968, 18.973], [5.233, 4.392, 14.288], [0.416, 3.967, 18.995], [7.368, 9.284, 18.999]]}, "run_times": ["melt and quench of 2 cells with the learned potential PET-MAD, 64 runs (168 atoms): 2,185 to 7,542 s each on 4 vCPUs (AMD EPYC, Intel Xeon).", "r²SCAN relaxation, 117 runs (168 atoms): 182 to 1,627 s each on 16 vCPUs (AMD EPYC, Intel Xeon).", "HSE06 single point, 3 runs (168 atoms): 560 to 1,955 s each on 16 vCPUs (AMD EPYC, Intel Xeon)."]}